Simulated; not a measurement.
{"formula": "LaIrGe", "space_group": "I4_1md", "property": "electron–phonon coupling and superconductivity", "method": {"name": "Harmonic phonons and their coupling to the electrons by linear response in r²SCAN, without spin–orbit coupling, and then the isotropic Eliashberg equations, with an assumed μ* of 0.13, the conventional value (arXiv:cond-mat/9604124), which we take at the phonons' root mean square energy", "program": "dft", "known_error": "In our tests on 39 superconductors it gave 0.3 to 5.5 times the measured transition temperature, and typically 1.3 times, on 20 its λ was typically 1.5 times the value inferred from experiment, and a few metals that hardly superconduct, or don't, got transitions of up to 12 K."}, "notes": ["The mesh of phonons stands for a supercell 13 Å wide. The electrons' smearing of 0.4 eV, with which the phonons were calculated, can hide a weak charge-density wave. For the sums over the Fermi surface, the phonons and their coupling were interpolated onto a much denser mesh.", "Spin–orbit coupling is left out, which may matter with Ir.", "A transition temperature of zero means that none was found down to 0.1 K.", "The remaining notes are on the crystal's structure and ground state.", "A real form can lie above another if it is made at high pressure or temperature. DFT can also misrank two forms, as r²SCAN puts rutile above anatase, and hcp Co above bcc."], "caution": "Some of these results are doubtful; see the notes after them.", "structure": {"cell": {"a": 4.373, "c": 14.241}, "sites": [["La", "4a", 0, 0, 0], ["Ir", "4a", 0, 0, 0.406], ["Ge", "4a", 0, 0, 0.5784]], "relaxed_in": "r²SCAN", "starting_structure": "a calculated one from the Materials Project"}, "values": {"electron_phonon_coupling_lambda": 0.37, "lambda_by_the_element_that_moves": {"La": 0.13, "Ir": 0.16, "Ge": 0.08}, "three_lowest_branches_share_of_lambda_percent": 36, "most_strongly_coupled_share_of_the_zone_that_gives_half_of_lambda_percent": 38, "superconducting_temperature_K": 0.0, "superconducting_temperature_at_other_mu_star_K": {"0.10": 0.23, "0.16": 0}, "superconducting_temperature_anisotropic_K": 0.0, "sommerfeld_coefficient_with_phonon_enhancement_mJ_per_K2_per_mol_of_formula_units": 3.0, "states_of_both_spins_at_fermi_level_per_eV_per_atom": 0.31, "plasma_energy_eV": 2.3, "root_mean_square_fermi_speed_1e6_m_per_s": 0.39, "coupling_weighted_logarithmic_mean_phonon_energy_meV": 8.9, "coupling_weighted_root_mean_square_phonon_energy_meV": 12, "lambda_times_mean_square_phonon_energy_meV2": 51, "phonon_energy_below_which_half_of_lambda_lies_meV": 8.5, "highest_phonon_energy_meV": 31}, "measured": ["Measured: superconducting temperature 1.64 K (tI12 (LaPtSi))."], "ground_state": {"method": "r²SCAN", "program": "dft", "energy_above_hull_meV_per_atom": 6, "magnetic_order": "none"}, "notes_on_the_results": {"notes": ["The density of states is averaged over much less than 0.1 eV, and a mean over that range differs from it.", "With an eighth of the points on the mesh for the Fermi surface, λ comes out within 1%. The full mesh's density of states is within 3% of the converged one. There were 2 runs, in which the phonons' mesh, the k-points and the Fermi surface's mesh stood for supercells of the following widths. At 12, 35 and 94 Å, the softest phonons depended much on their interpolation, and λ was 0.37. The run at 13, 39 and 96 Å gave this result. The phonons were calculated directly at none of the wavevectors that would double the primitive cell, so an instability there could be missed.", "The remaining notes are on the crystal's structure and ground state.", "The crystal lies 6 meV per atom above another structure of this formula, one built by analogy with a form of LaIrSi, in space group P2_13."]}, "run_times": {"this_property": ["r²SCAN single point, 2 runs (6 atoms): 7 s (64 k-points) and 33 s (800 k-points) on 4 vCPUs (Intel Xeon).", "r²SCAN relaxation (6 atoms, 288 k-points, 3 steps): 13 s on 4 vCPUs (Intel Xeon).", "r²SCAN DFPT electron–phonon coupling with its ground state, Boltzmann resistivity and Eliashberg equations (6 atoms, 243 k-points, 9-point q-mesh, 4,608-point fine k- and q-mesh): 28 min on 16 vCPUs (Intel Xeon).", "r²SCAN DFPT electron–phonon coupling with its ground state, Boltzmann resistivity and Eliashberg equations (6 atoms, 9×9×9 k-mesh, 3×3×3 q-mesh, 22×22×22 fine k- and q-mesh): 14 min on 60 vCPUs (AMD EPYC).", "Together these used 21 vCPU-hours."]}}